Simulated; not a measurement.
{"formula": "CsCd2Cl5", "space_group": "Cmcm", "property": "electric field gradients and quadrupole couplings", "method": {"name": "r²SCAN+rVV10", "program": "dft", "known_error": "In our tests on 74 crystals, 83 quadrupole couplings of various elements lay typically 10% from the measured ones, and within 25% four times in five, though small ones can be far off."}, "notes": ["The gradients are for atoms at rest. Vzz is the tensor's principal value of largest size. A coupling is the size of eQVzz/h, for the isotope's tabulated quadrupole moment Q (Stone, IAEA, INDC(NDS)-0833, 2021). A site's number counts its element's sites in the structure's order.", "The remaining notes are on the crystal's structure and ground state.", "The gap of a halide in r²SCAN+rVV10 is typically 25 to 35% too narrow, by our tests."], "caution": "Some of these results are doubtful; see the notes after them.", "structure": {"cell": {"a": 5.554, "b": 11.962, "c": 13.255}, "sites": [["Cs", "4c", 0, -0.0012, 0.25], ["Cd", "8f", 0, 0.3522, 0.0584], ["Cl", "4c", 0, 0.2886, 0.25], ["Cl", "8f", 0, 0.1593, 0.5284], ["Cl", "8f", 0, 0.4447, 0.6187]], "relaxed_in": "r²SCAN+rVV10", "starting_structure": "a calculated one from the Alexandria database"}, "values": {"sites": {"Cs": {"Vzz_1e21_V_per_m2": -5.18, "asymmetry": 0.29, "isotope": "133Cs", "quadrupole_coupling_size_MHz": 0.43, "highest_NQR_line_MHz": 0.091}, "Cd": {"Vzz_1e21_V_per_m2": 9.54, "asymmetry": 0.46}, "Cl1": {"Vzz_1e21_V_per_m2": 13.3, "asymmetry": 0.07, "Vzz_axis": "along c", "isotope": "35Cl", "quadrupole_coupling_size_MHz": 26.3, "highest_NQR_line_MHz": 13.2}, "Cl2": {"Vzz_1e21_V_per_m2": -9.66, "asymmetry": 0.01, "Vzz_axis": "at 82° to its shortest bond (to Cd)", "isotope": "35Cl", "quadrupole_coupling_size_MHz": 19.1, "highest_NQR_line_MHz": 9.54}, "Cl3": {"Vzz_1e21_V_per_m2": -7.43, "asymmetry": 0.96, "Vzz_axis": "along a", "isotope": "35Cl", "quadrupole_coupling_size_MHz": 14.7, "highest_NQR_line_MHz": 8.39}}}, "ground_state": {"method": "r²SCAN+rVV10", "program": "dft", "energy_above_hull_meV_per_atom": 44, "magnetic_order": "none"}, "notes_on_the_results": {"notes": ["By Löwdin's projections, Cl1's p orbital along the axis of Vzz holds 1.79 electrons, and the two across it 1.91 each on average; Cl2's p orbital along the axis of Vzz holds 1.95 electrons, and the two across it 1.84 each on average; Cl3's p orbital along the axis of Vzz holds 1.90 electrons, and the two across it 1.84 each on average. These counts move charge from anions to cations, so they compare only between sites with like neighbours, and to about 0.03 electron. In our tests an imbalance of under 0.2 electron followed the gradient poorly.", "Where the asymmetry is near 1, Vzz's sign and axis say little."]}, "run_times": {"this_property": ["r²SCAN+rVV10 single point with electric field gradients (16 atoms, 120 k-points): 16 s on 16 vCPUs (Intel Xeon).", "r²SCAN+rVV10 single point (16 atoms, 120 k-points): 20 s on 16 vCPUs (Intel Xeon).", "Together these used 9.6 vCPU-minutes."]}}